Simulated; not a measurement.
{"reaction": "[PtCl₃(OH)₂(H₂O)]⁻ + 2 H⁺ + 2 e⁻ ⇌ [PtCl₃(H₂O)]⁻ + 2 H₂O", "what": "Reduction of Pt(IV) with 3 × chloride, at a net charge of −1, to Pt(II), with a proton for each electron", "ligand": {"name": "chloride", "as_a_neutral_molecule": "HCl", "SMILES_without_its_movable_protons,_and_with_its_donors_numbered": "[Cl-:1]"}, "about": "An equilibrium in water at 25 °C and infinite dilution, of the sort that decides what wet etches, cleans and polishes dissolve and keep in solution. A complex here has one central atom, and is given in its lowest form found, with whatever number of bound waters that has. Ions and ligands are crossed to fill series, so many of these species would really precipitate, polymerise or react further, or form too slowly to be seen, and none of that is considered.", "series": ["Reduction of M(IV) with 3 × chloride, at a net charge of −1, to M(II), with a proton for each electron", "Reduction of Pt(IV) with 3 × L, at a net charge of −1, to Pt(II), with a proton for each electron", "Reduction of Pt(IV) with n × chloride, at a net charge of −1, to Pt(II), with a proton for each electron", "Reduction of Pt(IV) with 3 × chloride, at a net charge of q, to Pt(II), with a proton for each electron"], "method": {"solvent": "There are two models of the water, both inside a continuum. The fuller one gives each solute 12 explicit outer waters, beyond any that are bound to its centre. The other has no outer waters. The continuum has no hydrogen bonds, and hydrates small or highly charged ions too weakly, so without outer waters a reaction that neutralises charge is often too favourable by many powers of ten.", "structures": "The learned potential OrbMol-v2, with a cheap continuum and corrections from DFT, searched the number of bound waters, the donors, the protons' places, the shape and the conformation. The lowest forms were then relaxed in B3LYP-D4 by PySCF, in C-PCM water with SMD's radii, with def2-SVP on H to F, def2-TZVP on heavier atoms (less the main groups' f functions), and diffuse functions on N, chalcogens and halogens. They were ranked by their free energy in ωB97M-V, the main method, less 8 kJ/mol for each bound water, which is our estimate of its gain from outer waters. The lowest was given outer waters, as were any close second and any likely form with one or two more bound waters, which may last only among outer ones. The lowest of those was then taken, by that method and the potential's vibrations, or by DFT's own where those were in doubt. It's used in every method. The model with no outer waters uses the form from which that cluster was begun, which needn't be its own lowest. Except under its clusters, a species is described below as it is with no outer waters.", "outer_waters": "The learned potential searched about 250 arrangements of the outer waters on that form, and B3LYP-D4 relaxed the whole of the likeliest cluster in which the solute keeps its protons and ligands. Its vibrations are from one-sided differences of DFT's forces, less the potential's estimate of their anharmonic error. A solute X has the chemical potential of X(H₂O)₁₂, less that of (H₂O)₁₂ at a twelfth of the liquid's concentration. One minimum so stands for the liquid's many arrangements. Bound waters may come off as it relaxes, which leaves more than 12 outer ones, and those further ones are subtracted at water's own chemical potential. The solute's conformation isn't searched again among the waters, so it may keep an inner hydrogen bond that they would really open. A free ligand, or an ion with only water's ligands, usually has the mean of two or three independent searches. Any CCSD(T) value with outer waters is ωB97M-V's, plus what CCSD(T) changes in the reaction without them, in which each proton is for this counted as H₃O⁺ less H₂O. There is none if a species has another form among the waters.", "free_energies": "All methods share the terms for nuclear motion: a rigid rotor with B3LYP-D4's unscaled harmonic vibrations, from differences of its forces, with Grimme's free-rotor entropy for modes under about 100 cm⁻¹. Small imaginary wavenumbers, which waters' nearly free turns often give, count as real. The terms include the spin's multiplicity and the symmetry number, which for a complex and its clusters is that of its donors on the nearest ideal polyhedron, halved if it's chiral and its ligand isn't. A linear complex has the whole molecule's, if that is larger. Other forms, conformers and orbital degeneracy aren't counted. Solutes are at 1 mol/L, and water is the pure liquid.", "stand_ins": "So it searched again, with a closed-shell element standing in for the centre, for the forms and outer waters of [PtCl₃(OH)₂(H₂O)]⁻, and for the forms and outer waters of [PtCl₃(H₂O)]⁻. DFT relaxed both results with the real element, and the second was taken if it was clearly lower or a new form.", "energies": "Final energies are single points by PySCF, in the def2-TZVPD basis with density fitting, in SMD's continuum of water at 25 °C, with SMD18's radii for Br and I and at least 2 Å for each metal. Elements past Kr have def2's scalar-relativistic core potentials, and there is no other relativity, no spin–orbit coupling and no counterpoise correction. The second continuum is C-PCM, with 1.2 times the van der Waals radii (1.32 Å for H, and at least 2.4 Å for metals) and no surface tensions. The values in a vacuum are on the same structures. There most ions with two or more negative charges don't bind their last electrons, which only the basis holds in. CCSD(T) is a composite estimate of its basis limit in a vacuum, with ωB97M-V's solvation energy added: Hartree–Fock in quadruple zeta, MP2's correlation extrapolated from triple and quadruple zeta (both by PySCF), and Psi4's DLPNO-CCSD(T) less its local MP2 in triple zeta, with its normal cut-offs, but for a tight one on pairs and looser ones on triples. The bases are jun-cc-pV(n+d)Z for H, B to F and Al to Cl, cc-pwCVnZ for the d block, and aug-cc-pwCVnZ less its highest diffuse shell for the heavier p block, with core potentials from Cu on. The d block's outer cores and the heavier p block's d shells are correlated, and other cores are frozen. On 14 small reactions of ours, the local approximation was 0.014 eV (0.6% of their mean size) from canonical CCSD(T) on average, and at most 0.04 eV (3%), and bound every complex a little too weakly.", "water": "With outer waters, a water molecule's chemical potential is the step from (H₂O)₁₂ to (H₂O)₁₃, by the means of about 16 searches of each. Without them, it's that of one molecule in the continuum, at 55.34 mol/L.", "electrons": "The electron is at the standard hydrogen electrode, with H₂ gas at 1 bar calculated in the same method.", "properties": "Charges, spins and Wiberg's bond orders are of ωB97M-V's orbitals in SMD, in intrinsic atomic orbitals that are built on the free atoms' Hartree–Fock orbitals. The frontier levels are that calculation's too, where the lowest empty one is often a diffuse state, and the dipole is about the centre of mass.", "tests": "Of 464 species that were searched again with twice the starts, 13 came out over 14 kJ/mol lower with outer waters, which is 2.5 powers of ten in a constant, and 13 as much higher. The largest fall was 25 kJ/mol. Of 925 searches of outer waters on ions that had several, 1 ended over 25 kJ/mol above their middle one, or the lower of two. Such a stray is left out, but wouldn't be noticed in a complex with a ligand, which nearly always has only one. In 189 reactions with no outer waters, ωB97M-V/def2-QZVPPD was 2.9 kJ/mol from the main method on average (4.2% of their free energies' mean size). In 189 reactions with no outer waters, ωB97M-V by Psi4 was 0.9 kJ/mol from the main method on average (1.3% of their free energies' mean size).", "runs": "The runs below include those on rival forms, whose warnings needn't apply to the forms that are used."}, "results": [{"model": "with 12 outer waters", "equation": "[PtCl₃(OH)₂(H₂O)]⁻ + 2 H⁺ + 2 e⁻ ⇌ [PtCl₃(H₂O)]⁻ + 2 H₂O", "known_error": "Against 76 potentials that were measured, or follow from measured constants, ωB97M-V's values with 12 outer waters were 0.20 V off on average (34% of their mean size), with a mean error of +0.12. The other methods' average misses were: PBE0-D3(BJ) 0.19, r²SCAN-D4 0.31, CCSD(T) 0.08 (on 12). Between like-charged cases that differ only in the ion or the ligand, the 104 changes were off by 35% of their measured mean size, and 96% of the 83 of 0.2 V or more had the right sign. Within one oxidation state, the 46 changes were off by 14% of their measured mean size, and 100% of the 35 of 0.2 V or more had the right sign. The check of ωB97M-V, whose marks were 0.3 V, 50% and 85%, was passed. For the 6 with this case's charges, the mean error was +0.17, with a standard deviation of 0.39. For the 6 with this ligand, the mean error was +0.02, with a standard deviation of 0.19. Too few have this ion to give an error for those.", "scatter": "Independent searches of one solute's outer waters scatter by about 6 kJ/mol, which here is a standard deviation of about 0.04 in the value.", "standard potential against the hydrogen electrode, in V": {"ωB97M-V": 1.2, "PBE0-D3(BJ)": 1.18, "r²SCAN-D4": 0.92, "CCSD(T)": 1.15}, "agreement": "The 4 methods agree in sign, and span 0.28, or 23% of ωB97M-V's value. They share the structures and the model of the water, whose errors aren't in that spread."}, {"model": "with no outer waters", "equation": "[PtCl₃(OH)₂(H₂O)]⁻ + 2 H⁺ + 2 e⁻ ⇌ [PtCl₃(H₂O)]⁻ + 2 H₂O", "known_error": "Against 76 potentials that were measured, or follow from measured constants, ωB97M-V's values with no outer waters were 0.47 V off on average (83% of their mean size), with a mean error of +0.43. The other methods' average misses were: PBE0-D3(BJ) 0.36, r²SCAN-D4 0.27, LC-ωPBE-D3(BJ) 0.44, CCSD(T) 0.29 (on 12). Between like-charged cases that differ only in the ion or the ligand, the 104 changes were off by 29% of their measured mean size, and 99% of the 83 of 0.2 V or more had the right sign. Within one oxidation state, the 46 changes were off by 18% of their measured mean size, and 100% of the 35 of 0.2 V or more had the right sign. The check of ωB97M-V, whose marks were 0.3 V, 50% and 85%, was missed. For the 6 with this case's charges, the mean error was +0.29, with a standard deviation of 0.45. For the 6 with this ligand, the mean error was +0.51, with a standard deviation of 0.38. Too few have this ion to give an error for those.", "standard potential against the hydrogen electrode, in V": {"ωB97M-V": 1.27, "PBE0-D3(BJ)": 1.21, "r²SCAN-D4": 0.93, "LC-ωPBE-D3(BJ)": 1.27, "CCSD(T)": 1.22}, "agreement": "The 5 methods agree in sign, and span 0.34, or 27% of ωB97M-V's value. They share the structures and the model of the water, whose errors aren't in that spread.", "in_another_continuum": {"ωB97M-V in C-PCM": 1.31}}], "change_per_unit_of_pH_V": -0.059, "free_energy's_parts_kJ_per_mol, with H₂ as the reductant": {"ωB97M-V energy in a vacuum": -205.4, "ωB97M-V SMD solvation": -33.2, "B3LYP-D4 nuclear motion, with spin and symmetry": -6.8, "total with no outer waters": -245.4, "ωB97M-V change to the model with outer waters": 13.8, "total with 12 outer waters": -231.7}, "species": [{"species": "[PtCl₃(OH)₂(H₂O)]⁻", "spin": "singlet", "spins_tried": ["singlet"], "coordination_number": 6, "shape": "octahedral", "opposite_each_other": ["Cl and Cl", "Cl and OH", "H₂O and OH"], "bonds_to_the_centre": [{"donor": "Cl", "B3LYP-D4_lengths_Å": [2.359, 2.361, 2.377], "ωB97M-V_bond_orders": [0.48, 0.46, 0.45]}, {"donor": "OH", "B3LYP-D4_lengths_Å": [1.969, 2.01], "ωB97M-V_bond_orders": [0.62, 0.48]}, {"donor": "H₂O", "B3LYP-D4_lengths_Å": [2.126], "ωB97M-V_bond_orders": [0.26]}], "ωB97M-V_charges_e": {"Pt": 1.45, "Cl, on average": -0.54, "OH, on average": -0.51, "H₂O": 0.19}, "most_positive_proton": {"on": "O", "ωB97M-V_charge_e": 0.444, "B3LYP-D4_bond_length_Å": 0.976}, "ωB97M-V_levels_eV": {"highest filled": -9.798, "lowest empty": -0.818}, "ωB97M-V_dipole_D": 9.21, "ωB97M-V_SMD_solvation_energy_kJ_per_mol": -275.5, "CCSD_T1_diagnostic": 0.017, "B3LYP-D4_zero_point_energy_kJ_per_mol": 148.1, "symmetry_number": 1, "searched": {"relaxations by the learned potential": 700, "constitutions ranked by DFT": 15, "forms that DFT began to relax": 27}, "B3LYP-D4_harmonic_wavenumbers_cm⁻¹": "123 139 141 145 158 172 199 216 222 231 254 292 302 310 310 401 546 599 648 784 996 1056 1607 3682 3736 3748 3751", "B3LYP-D4_atoms_Å": "Pt 0.000 0.000 0.000; Cl 0.486 -1.187 -1.980; Cl -2.331 -0.093 -0.458; Cl -0.359 1.271 1.957; O -0.098 -1.681 1.022; O 1.977 0.079 0.354; O 0.121 1.807 -1.113; H 0.827 -1.849 1.272; H 2.068 0.595 1.172; H -0.249 2.558 -0.612; H 1.060 2.032 -1.256", "its_clusters_with_outer_waters": [{"hydrogen_bonds_given_to_the_outer_waters": 3, "hydrogen_bonds_taken_from_them": 6, "ωB97M-V_charge_on_them_e": -0.14, "B3LYP-D4_bonds_to_the_centre_Å": {"Cl": [2.356, 2.358, 2.372], "OH": [1.991, 2.018], "H₂O": [2.077]}, "ωB97M-V_chemical_potential_less_that_with_no_outer_waters_kJ_per_mol": -16.9}], "the_first_cluster's_B3LYP-D4_atoms_Å": "Pt 0.000 0.000 0.000; Cl 0.424 -1.070 -2.056; Cl -2.325 0.095 -0.461; Cl -0.279 1.099 2.068; O -0.262 -1.772 0.869; O 1.980 -0.097 0.376; O 0.225 1.839 -0.940; H 0.616 -2.217 0.887; H 2.123 0.407 1.194; H -0.502 2.475 -0.676; H 1.108 2.302 -0.773; O 2.923 -3.053 3.598; H 2.258 -2.524 4.108; H 3.784 -2.686 3.848; O -1.190 -1.989 3.382; H -0.817 -1.879 2.464; H -1.507 -2.921 3.428; O -6.467 -4.057 0.460; H -6.831 -4.730 1.054; H -5.578 -3.844 0.838; O 2.386 -2.751 0.892; H 2.604 -2.845 1.849; H 2.443 -1.784 0.711; O -3.986 -3.442 1.472; H -3.282 -3.489 0.775; H -3.939 -2.511 1.799; O 3.804 0.774 -1.374; H 3.113 0.366 -0.784; H 3.569 0.494 -2.271; O -1.874 3.352 -0.325; H -2.491 2.611 -0.186; H -1.806 3.779 0.544; O -3.549 -0.864 2.439; H -3.219 -0.444 1.622; H -2.728 -1.177 2.887; O -2.317 -4.538 3.374; H -3.015 -4.236 2.741; H -2.789 -4.747 4.193; O 1.013 -1.603 4.910; H 0.174 -1.751 4.397; H 0.831 -1.948 5.797; O -1.932 -3.521 -0.326; H -1.296 -2.858 0.058; H -1.469 -4.371 -0.270; O 2.527 3.064 -0.653; H 2.591 3.793 -1.289; H 3.118 2.351 -1.004"}, {"species": "[PtCl₃(H₂O)]⁻", "spin": "singlet", "spins_tried": ["singlet"], "coordination_number": 4, "shape": "square planar", "opposite_each_other": ["Cl and Cl", "Cl and H₂O"], "bonds_to_the_centre": [{"donor": "Cl", "B3LYP-D4_lengths_Å": [2.302, 2.347, 2.347], "ωB97M-V_bond_orders": [0.58, 0.46, 0.46]}, {"donor": "H₂O", "B3LYP-D4_lengths_Å": [2.117], "ωB97M-V_bond_orders": [0.27]}], "ωB97M-V_charges_e": {"Pt": 0.62, "Cl, on average": -0.6, "H₂O": 0.18}, "most_positive_proton": {"on": "O", "ωB97M-V_charge_e": 0.44, "B3LYP-D4_bond_length_Å": 0.975}, "ωB97M-V_levels_eV": {"highest filled": -8.67, "lowest empty": 0.276}, "ωB97M-V_dipole_D": 9.06, "ωB97M-V_SMD_solvation_energy_kJ_per_mol": -247.2, "CCSD_T1_diagnostic": 0.0166, "B3LYP-D4_zero_point_energy_kJ_per_mol": 75.1, "symmetry_number": 2, "searched": {"relaxations by the learned potential": 704, "constitutions ranked by DFT": 15, "forms that DFT began to relax": 8}, "B3LYP-D4_harmonic_wavenumbers_cm⁻¹": "72 99 143 147 149 200 303 305 334 396 606 751 1575 3699 3773", "B3LYP-D4_atoms_Å": "Pt 0.000 0.000 0.000; Cl -0.354 -0.944 2.119; Cl -1.419 -1.500 -1.019; Cl 0.500 1.065 -2.030; O 1.265 1.410 0.945; H 1.987 1.699 0.358; H 1.694 1.035 1.737", "its_clusters_with_outer_waters": [{"hydrogen_bonds_given_to_the_outer_waters": 2, "hydrogen_bonds_taken_from_them": 7, "ωB97M-V_charge_on_them_e": -0.11, "B3LYP-D4_bonds_to_the_centre_Å": {"Cl": [2.316, 2.348, 2.358], "H₂O": [2.085]}, "ωB97M-V_chemical_potential_less_that_with_no_outer_waters_kJ_per_mol": -21.2}], "the_first_cluster's_B3LYP-D4_atoms_Å": "Pt 0.000 0.000 0.000; Cl -2.349 -0.205 0.003; Cl 0.211 -2.099 -0.956; Cl 2.333 0.260 0.036; O -0.207 1.942 0.730; H 0.645 2.450 0.876; H -0.738 2.017 1.579; O -3.578 2.715 0.885; H -3.245 1.883 0.494; H -3.260 3.405 0.282; O -0.981 3.134 -1.741; H -0.886 2.795 -0.829; H -1.492 2.435 -2.213; O 0.240 -1.446 3.247; H 0.237 -1.600 2.287; H 0.876 -0.694 3.354; O 2.527 4.641 -1.230; H 1.954 5.378 -1.493; H 2.240 3.882 -1.791; O -2.286 -0.366 3.349; H -2.561 -0.508 2.425; H -1.383 -0.772 3.383; O 1.953 3.445 1.148; H 2.711 2.844 1.225; H 2.133 3.968 0.324; O -1.693 2.259 2.897; H -2.449 2.574 2.353; H -1.930 1.331 3.158; O 0.335 -0.039 -3.644; H 0.403 -0.683 -2.914; H 0.840 0.739 -3.327; O 1.553 2.318 -2.459; H 0.637 2.613 -2.218; H 1.835 1.762 -1.708; O -2.197 0.990 -3.065; H -2.434 0.509 -2.251; H -1.339 0.584 -3.335; O 0.848 3.108 3.750; H -0.087 2.908 3.534; H 1.212 3.466 2.917; O 2.049 0.618 3.352; H 1.618 1.490 3.523; H 2.241 0.619 2.396"}], "run_times": ["a search by a learned potential (OrbMol-v2, with a cheap continuum), with single points by B3LYP-D4 in C-PCM water in PySCF, 3 runs (3 to 14 atoms): 18 to 89 s each on 8 vCPUs (AMD EPYC).", "relaxation of the likeliest forms by B3LYP-D4 in C-PCM water, in PySCF, 5 runs (8 to 14 atoms): 93 to 437 s each on 8 vCPUs (AMD EPYC, Intel Xeon).", "a search by a learned potential (OrbMol-v2, with a cheap continuum), with single points and forces by B3LYP-D4 in C-PCM water in PySCF, 2 runs (10 to 14 atoms): 108 to 218 s each on 8 vCPUs (AMD EPYC).", "a search by a learned potential (OrbMol-v2, with a cheap continuum and a closed-shell stand-in for the centre), with single points by B3LYP-D4 in C-PCM water in PySCF, 2 runs (8 to 10 atoms): 81 to 91 s each on 8 vCPUs (AMD EPYC).", "a search by a learned potential (OrbMol-v2, with a cheap continuum and a closed-shell stand-in for the centre), with single points and forces by B3LYP-D4 in C-PCM water in PySCF, 2 runs (10 to 11 atoms): 116 to 220 s each on 8 vCPUs (AMD EPYC).", "relaxation of the likeliest forms by B3LYP-D4 in C-PCM water, in PySCF, 3 runs (3 to 7 atoms): 17 to 112 s each on 4 vCPUs (AMD EPYC, Intel Xeon).", "vibrations by B3LYP-D4 in C-PCM water, in PySCF, 3 runs (2 to 7 atoms): 5 to 112 s each on 4 vCPUs (AMD EPYC, Intel Xeon).", "def2-TZVPD single points in PySCF, in four functionals in SMD water, and in ωB97M-V also in C-PCM and a vacuum, 12 runs (2 to 11 atoms): 5 to 274 s each on 4 vCPUs (AMD EPYC, Intel Xeon).", "vibrations by B3LYP-D4 in C-PCM water, in PySCF (11 atoms): 149 s on 16 vCPUs (AMD EPYC).", "a search of outer waters by a learned potential (OrbMol-v2, with a cheap continuum), 2 runs (43 to 47 atoms): 380 to 453 s each on 32 vCPUs (Intel Xeon).", "relaxation with outer waters by B3LYP-D4 in C-PCM water, in PySCF, 4 runs (43 to 47 atoms): 502 to 1,411 s each on 16 vCPUs (AMD EPYC, Intel Xeon).", "a search of outer waters by a learned potential (OrbMol-v2, with a cheap continuum), with a closed-shell stand-in for the centre, 2 runs (43 to 47 atoms): 602 to 798 s each on 32 vCPUs (AMD EPYC, Intel Xeon).", "vibrations with outer waters by B3LYP-D4 in C-PCM water, in PySCF, 4 runs (43 to 47 atoms): 1,177 to 1,853 s each on 32 vCPUs (AMD EPYC, Intel Xeon).", "def2-TZVPD single points in PySCF, in three functionals in SMD water, 2 runs (43 to 47 atoms): 957 to 1,484 s each on 16 vCPUs (AMD EPYC).", "relaxation by B3LYP-D4 in C-PCM water, in PySCF (2 atoms): 17 s on 4 vCPUs (AMD EPYC)."]}